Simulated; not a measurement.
{"material": "amorphous SiO₂/largely crystalline HfO₂ with an oxide layer of 75% Ra and 25% Dy", "family": "dipole layers between amorphous silica and largely crystalline hafnia", "design": {"dopant": "Ra", "codopant": "Dy", "share": 25}, "added_cations_1e14_per_cm2": {"Dy": 1.81, "Ra": 5.44}, "method": "Learned potentials made this structure. NEP89 quenched the two films, and PET-MAD relaxed them, and then, with every mass set to 25 u, melted the middle of the stack at 5000 K, held it at 3200 K for 4.5 ps, cooled it to 1400 K in 9 ps and then to 100 K, and relaxed it. r²SCAN in our DFT code at 500 eV (PAW, Γ point, dipole correction) then relaxed it for up to 12 steps, towards 0.12 eV/Å. Atoms tagged 0 stayed where the potentials put them, and those tagged 2 moved as one body. The undoped stacks' and crystalline oxides' values were calculated beforehand in our DFT code, with the same PAW files. A threshold shift is the vacuum step of a blank, which is the same stack with a layer of HfO₂, less this stack's. The learned potential is poor for open 4f shells, so it melted Y in place of Dy, and only the DFT relaxation tells the two apart. There Dy is trivalent, with its 4f electrons held in the core, so their levels are left out of the gap.", "check_against_measurements": "This method missed its check: for six elements, differences between mean shifts were 0.32 V off, where 0.25 was allowed and predicting no change gives 0.44. That supports a large change's direction, and not its size. The other quantities are unchecked. Measured with Dy alone, in other stacks: about −0.25 V from a 1 nm cap, of which an unknown share reached the interface (Van Elshocht et al., Journal of Vacuum Science and Technology B 27, 209, 2009). No measured shift was compared for Ra.", "limits": "There is no silicon channel, gate metal or fixed charge, and the layer was put at the interface by hand. The potentials have no explicit long-range electrostatics. PET-MAD's energies favour large dipoles more than r²SCAN's do, so it probably exaggerates differences between layers. The slab's free faces can set its gap. The melt's height is fixed by an assumed volume for each oxide, which the added thickness mostly repeats.", "note": "This is one small glass. Its step scatters from glass to glass by 0.6 to 1.2 V, depending on the layer, so only the mean of many is a prediction. A state's shares are as our DFT code divides it among the atoms, and another division would give other shares.", "caution": "Some of these results are doubtful; see the notes after them.", "zero_of_the_shifts": "The blank only adds HfO₂ to HfO₂, which should shift nothing, yet its vacuum step lies 0.26 ± 0.05 V from that of the stack with no layer, for an unknown cause. So the zero of these shifts is unsure by about that much, and those from the blank were mostly more negative than the measured ones.", "threshold_shift_of_all_cells_V": {"mean": -1.025, "standard_error": 0.08, "cells": 124, "mean_from_the_stack_with_no_layer": -0.768}, "r2SCAN": {"vacuum_step_hafnia_less_silica_eV": -0.588, "slab_gap_eV": 3.578, "highest_filled_state_shares": {"O": 0.86, "Si": 0.0, "Hf": 0.01, "Ra": 0.13, "Dy": 0.0}, "lowest_empty_state_shares": {"O": 0.63, "Si": 0.18, "Hf": 0.03, "Ra": 0.15, "Dy": 0.01}, "threshold_shift_V": -0.557, "largest_force_left_eV_per_angstrom": 0.11, "dopants": {"Dy": {"effective_coordination_number": 5.28, "oxygen_bond_angstrom": 2.219, "share_of_its_oxygens_on_Si": 0.45, "share_of_its_oxygens_on_Hf": 0.55}, "Ra": {"effective_coordination_number": 5.74, "oxygen_bond_angstrom": 2.788, "share_of_its_oxygens_on_Si": 0.48, "share_of_its_oxygens_on_Hf": 0.59}}, "Si_O_Si_bridges": 43, "oxygens_on_one_Si": 10, "O_O_bonds": 0}, "structure_from_the_learned_potentials": {"cell_angstrom": [10.5, 10.5, 30.0], "elements": "O O O O O O O O O Si O O Si Si O Si Si Si O O O O O O O Si O O O O O Si O O O O O O O O O O Si Si Si O Si O O O Si O O O Si Si O O Si Si Si O Si O Si Si O O Si O Si Si O Hf O O Hf Hf Hf O O Hf Hf O O O O Hf O O O O Hf Hf Hf Hf Hf O O O O Hf Hf O O O Hf O Hf O O O Hf Hf O O Hf O O Hf O Hf O O O Hf Hf O O O O O O Hf O O O O O O O O O O O Ra O Dy Ra O O Ra O O O O O Ra Ra Dy Ra", "tags": "01101110110101000101001000100111001000011100110111111101000100000100111121112212122111121122111111222112222212221121222222121221111122122212111111111111111111111", "positions_angstrom": [[2.528, 2.356, 8.016], [4.716, 8.172, 12.637], [9.7, 7.941, 10.337], [9.384, 2.866, 5.743], [3.873, 1.598, 10.122], [3.059, 6.467, 13.481], [2.07, 1.06, 17.759], [5.701, 1.542, 8.401], [5.966, 2.37, 11.258], [2.543, 8.461, 9.84], [9.777, 0.232, 6.012], [2.366, 7.762, 11.288], [1.121, 2.605, 8.79], [1.239, 0.56, 16.438], [4.651, 5.591, 5.473], [5.046, 5.304, 8.627], [5.757, 1.38, 6.788], [10.178, 9.436, 9.91], [10.267, 6.33, 7.828], [10.373, 1.421, 16.519], [6.161, 8.542, 8.13], [0.676, 4.146, 8.633], [5.458, 0.403, 16.194], [8.3, 8.687, 6.461], [2.06, 7.514, 8.614], [2.782, 2.344, 6.397], [2.655, 0.905, 12.375], [6.246, 7.569, 5.688], [6.214, 5.723, 7.595], [4.165, 8.893, 9.764], [1.325, 9.6, 9.839], [3.145, 7.863, 12.703], [2.756, 3.814, 5.709], [6.211, 10.37, 6.314], [9.608, 10.4, 11.096], [10.495, 1.789, 7.948], [9.468, 9.701, 8.467], [2.093, 6.323, 6.304], [4.251, 1.66, 6.175], [8.456, 6.528, 12.223], [1.403, 2.329, 10.396], [7.001, 7.672, 10.35], [6.706, 8.83, 6.634], [8.045, 3.649, 6.329], [1.907, 0.141, 13.596], [8.298, 0.804, 13.251], [3.29, 5.213, 6.292], [1.086, 9.46, 16.35], [3.527, 3.302, 12.007], [4.848, 6.524, 9.63], [5.132, 3.264, 12.471], [5.368, 3.935, 9.424], [9.361, 8.779, 13.248], [2.421, 9.101, 13.618], [1.117, 7.121, 7.342], [9.454, 10.333, 12.732], [1.428, 1.684, 5.748], [7.371, 4.934, 5.501], [9.78, 4.975, 8.594], [2.799, 2.055, 11.226], [6.162, 5.963, 5.99], [6.855, 2.518, 6.353], [9.676, 9.382, 6.896], [8.59, 4.231, 7.769], [10.389, 1.69, 6.316], [5.566, 7.979, 9.518], [3.717, 4.89, 7.822], [0.492, 8.458, 6.651], [8.468, 6.937, 10.639], [8.958, 5.51, 9.937], [5.266, 2.351, 9.737], [8.528, 7.424, 13.624], [3.502, 9.039, 24.527], [2.41, 4.732, 19.265], [10.014, 7.824, 20.134], [5.318, 9.684, 19.455], [1.753, 2.638, 24.097], [1.754, 7.887, 24.094], [8.664, 6.243, 19.925], [7.005, 6.598, 24.463], [3.768, 4.798, 20.77], [3.502, 5.223, 22.996], [5.253, 7.886, 24.095], [9.343, 3.772, 16.167], [6.364, 4.037, 17.963], [2.196, 0.87, 15.06], [10.141, 6.644, 17.217], [0.007, 10.473, 22.996], [1.524, 2.927, 19.634], [7.178, 5.054, 20.768], [0.001, 3.789, 24.52], [5.252, 9.353, 22.707], [1.618, 0.931, 20.002], [5.494, 4.013, 19.762], [5.407, 7.974, 20.556], [5.654, 5.866, 17.352], [8.605, 5.574, 16.548], [6.868, 2.546, 20.351], [0.004, 6.599, 24.463], [3.505, 1.349, 24.469], [1.754, 4.102, 22.705], [10.479, 3.092, 17.807], [5.31, 0.935, 20.42], [8.756, 9.357, 22.703], [1.756, 1.376, 22.515], [8.757, 6.628, 22.509], [8.753, 2.636, 24.09], [0.004, 9.04, 24.521], [8.78, 3.263, 20.559], [7.0, 3.787, 24.516], [5.25, 1.374, 22.509], [7.004, 1.347, 24.46], [8.72, 9.497, 20.399], [1.671, 7.961, 20.679], [5.253, 6.625, 22.511], [0.038, 10.413, 20.931], [5.252, 2.637, 24.09], [8.753, 4.106, 22.702], [8.759, 1.377, 22.507], [0.003, 5.222, 22.995], [1.756, 6.624, 22.512], [7.004, 10.471, 22.994], [10.08, 4.996, 20.891], [3.503, 3.79, 24.522], [6.775, 5.411, 15.61], [7.002, 5.222, 22.995], [3.503, 10.472, 23.0], [1.808, 6.626, 19.254], [7.113, 0.041, 20.964], [3.368, 0.462, 20.866], [3.523, 8.17, 21.068], [1.671, 9.421, 19.259], [1.756, 9.351, 22.703], [8.755, 7.889, 24.091], [7.467, 7.866, 20.529], [3.503, 6.598, 24.467], [0.004, 1.348, 24.466], [5.251, 4.104, 22.7], [5.121, 6.966, 18.959], [7.004, 9.038, 24.52], [7.586, 6.468, 18.081], [4.608, 2.274, 19.184], [4.42, 6.736, 16.014], [9.06, 4.343, 18.755], [0.344, 0.371, 13.382], [8.347, 3.533, 13.366], [9.259, 6.404, 14.669], [5.375, 6.422, 13.987], [4.134, 2.63, 16.29], [8.784, 9.732, 18.465], [1.518, 4.226, 17.36], [3.938, 9.128, 17.345], [7.067, 7.858, 14.102], [9.682, 1.929, 19.398], [5.833, 4.7, 12.648], [5.35, 2.453, 13.842], [4.04, 4.75, 18.146], [7.591, 1.25, 17.28], [5.871, 10.343, 13.567], [0.007, 8.543, 17.973], [1.567, 6.168, 15.498]]}, "structure_after_r2SCAN": {"cell_angstrom": [10.5, 10.5, 30.0], "elements": "O O O O O O O O O Si O O Si Si O Si Si Si O O O O O O O Si O O O O O Si O O O O O O O O O O Si Si Si O Si O O O Si O O O Si Si O O Si Si Si O Si O Si Si O O Si O Si Si O Hf O O Hf Hf Hf O O Hf Hf O O O O Hf O O O O Hf Hf Hf Hf Hf O O O O Hf Hf O O O Hf O Hf O O O Hf Hf O O Hf O O Hf O Hf O O O Hf Hf O O O O O O Hf O O O O O O O O O O O Ra O Dy Ra O O Ra O O O O O Ra Ra Dy Ra", "tags": "01101110110101000101001000100111001000011100110111111101000100000100111121112212122111121122111111222112222212221121222222121221111122122212111111111111111111111", "positions_angstrom": [[2.528, 2.356, 8.016], [4.766, 8.103, 12.407], [9.716, 7.919, 10.312], [9.384, 2.866, 5.743], [3.851, 1.589, 10.032], [3.138, 6.393, 13.35], [2.052, 0.874, 17.581], [5.701, 1.542, 8.401], [5.949, 2.315, 11.208], [2.537, 8.484, 9.812], [9.777, 0.232, 6.012], [2.351, 7.726, 11.21], [1.121, 2.605, 8.79], [1.267, 0.374, 16.238], [4.651, 5.591, 5.473], [5.046, 5.304, 8.627], [5.757, 1.38, 6.788], [10.172, 9.426, 9.909], [10.267, 6.33, 7.828], [10.394, 1.209, 16.268], [6.161, 8.542, 8.13], [0.676, 4.146, 8.633], [5.458, 0.239, 15.9], [8.3, 8.687, 6.461], [2.06, 7.514, 8.614], [2.782, 2.344, 6.397], [2.766, 0.842, 12.287], [6.246, 7.569, 5.688], [6.214, 5.723, 7.595], [4.152, 8.914, 9.701], [1.317, 9.617, 9.813], [3.204, 7.785, 12.583], [2.756, 3.814, 5.709], [6.211, 10.37, 6.314], [9.559, 10.397, 11.046], [10.495, 1.789, 7.948], [9.468, 9.701, 8.467], [2.093, 6.323, 6.304], [4.251, 1.66, 6.175], [8.446, 6.524, 12.213], [1.395, 2.307, 10.384], [7.017, 7.674, 10.318], [6.706, 8.83, 6.634], [8.045, 3.649, 6.329], [1.978, 0.051, 13.468], [8.36, 0.813, 13.251], [3.29, 5.213, 6.292], [1.147, 9.272, 16.11], [3.52, 3.292, 11.92], [4.84, 6.534, 9.608], [5.131, 3.279, 12.375], [5.372, 3.931, 9.4], [9.394, 8.78, 13.178], [2.528, 9.032, 13.487], [1.117, 7.121, 7.342], [9.479, 10.334, 12.696], [1.428, 1.684, 5.748], [7.371, 4.934, 5.501], [9.78, 4.975, 8.594], [2.813, 2.021, 11.174], [6.162, 5.963, 5.99], [6.855, 2.518, 6.353], [9.676, 9.382, 6.896], [8.59, 4.231, 7.769], [10.389, 1.69, 6.316], [5.561, 7.986, 9.529], [3.717, 4.89, 7.822], [0.492, 8.458, 6.651], [8.474, 6.929, 10.637], [8.953, 5.503, 9.922], [5.25, 2.35, 9.716], [8.558, 7.447, 13.607], [3.552, 8.835, 24.234], [2.423, 4.486, 19.016], [10.092, 7.68, 19.932], [5.344, 9.574, 19.105], [1.803, 2.435, 23.804], [1.803, 7.684, 23.801], [8.754, 6.091, 19.643], [7.055, 6.394, 24.17], [3.781, 4.607, 20.522], [3.552, 5.02, 22.703], [5.303, 7.683, 23.802], [9.414, 3.633, 15.906], [6.388, 3.852, 17.685], [2.256, 0.76, 14.926], [10.186, 6.391, 17.24], [0.056, 10.27, 22.703], [1.444, 2.726, 19.441], [7.249, 4.856, 20.474], [0.051, 3.585, 24.227], [5.302, 9.15, 22.414], [1.689, 0.734, 19.749], [5.517, 3.86, 19.493], [5.479, 7.898, 20.213], [5.704, 5.704, 17.103], [8.676, 5.424, 16.386], [6.865, 2.357, 20.068], [0.054, 6.396, 24.17], [3.554, 1.145, 24.176], [1.804, 3.899, 22.412], [10.492, 2.882, 17.534], [5.347, 0.786, 20.12], [8.805, 9.154, 22.41], [1.805, 1.172, 22.222], [8.806, 6.425, 22.216], [8.803, 2.433, 23.797], [0.054, 8.837, 24.228], [8.772, 3.093, 20.233], [7.05, 3.583, 24.223], [5.3, 1.171, 22.216], [7.054, 1.144, 24.167], [8.771, 9.335, 20.107], [1.785, 7.721, 20.407], [5.303, 6.422, 22.218], [0.069, 10.29, 20.636], [5.301, 2.434, 23.797], [8.802, 3.902, 22.409], [8.808, 1.174, 22.214], [0.052, 5.019, 22.702], [1.806, 6.421, 22.218], [7.053, 10.267, 22.701], [10.132, 4.814, 20.604], [3.553, 3.586, 24.23], [6.876, 5.306, 15.357], [7.052, 5.019, 22.702], [3.553, 10.268, 22.707], [1.872, 6.387, 18.997], [7.128, -0.183, 20.676], [3.436, 0.266, 20.611], [3.616, 7.965, 20.858], [1.754, 9.203, 19.034], [1.806, 9.148, 22.41], [8.804, 7.686, 23.798], [7.526, 7.681, 20.254], [3.553, 6.394, 24.174], [0.053, 1.144, 24.174], [5.3, 3.9, 22.407], [5.152, 6.854, 18.666], [7.054, 8.835, 24.227], [7.592, 6.303, 17.855], [4.552, 2.157, 18.97], [4.479, 6.569, 15.778], [9.08, 4.168, 18.469], [0.435, 0.314, 13.211], [8.234, 3.549, 13.315], [9.34, 6.469, 14.643], [5.465, 6.398, 13.799], [4.12, 2.472, 16.173], [8.829, 9.493, 18.179], [1.6, 3.951, 17.128], [3.965, 8.978, 16.985], [7.092, 7.892, 14.052], [9.581, 1.735, 19.054], [5.813, 4.719, 12.418], [5.394, 2.535, 13.758], [4.083, 4.614, 17.931], [7.634, 1.033, 16.934], [5.859, 10.358, 13.332], [0.092, 8.367, 17.758], [1.692, 6.034, 15.426]]}, "notes_on_the_results": {"known_limit": "Where our DFT code holds a lanthanide's 4f shell in the core, it uses pslibrary's PAW files with an added f projector. That projector was set by agreement with VASP, so a repeat in VASP isn't wholly independent. "}, "run_times": ["melt and quench of 2 cells with the learned potential PET-MAD, 64 runs (161 atoms): 2,037 to 5,938 s each on 4 vCPUs (AMD EPYC, Intel Xeon).", "r²SCAN relaxation in our DFT code, 127 runs (161 atoms): 320 to 2,757 s each on 16 vCPUs (AMD EPYC, Intel Xeon).", "HSE06 single point in our DFT code, 4 runs (161 atoms): 553 to 1,303 s each on 16 vCPUs (AMD EPYC, Intel Xeon)."]}